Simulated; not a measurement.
{"formula": "Fr3IrF6", "space_group": "C2/m", "property": "band gap", "method": {"name": "HSE06, without phonons or spin–orbit coupling, but for the values that name the coupling", "program": "dft", "known_error": "We have no test on such crystals, and in our tests on nine compounds of Pd, Pt or Ir without moments, none an oxide, fluoride or chloride, HSE06 missed the measured gap by 0.3 eV on average, either way."}, "notes": ["If this gap lies between the filled and the empty d levels of Ir, excitations within that shell can absorb light far below it.", "The change that spin–orbit coupling makes to the gap is from HSE06 made self-consistent with it.", "Coordinates of k are in the reciprocal axes of the conventional cell.", "The remaining notes are on the crystal's structure and ground state.", "Nearly all the compounds of Fr from which the hull is built are copies of like elements' compounds, so a missing competing phase is likelier than usual."], "caution": "The crystal's structure or ground state is in some doubt; see the notes after the results.", "values": {"band_gap_eV": 4.01, "gap_type": "indirect", "valence_top_at": "zone-boundary point k = (1, 0, −0.5)", "conduction_bottom_at": "Γ", "least_direct_gap_eV": 4.06, "least_direct_gap_at": "Γ", "band_gap_with_spin_orbit_eV": 3.57, "least_direct_gap_with_spin_orbit_eV": 3.61}, "structure": {"cell": {"a": 11.642, "b": 6.651, "c": 7.079, "beta": 123.76}, "sites": [["Fr", "2a", 0, 0, 0], ["Fr", "4i", 0.2395, 0, 0.7335], ["Ir", "2d", 0, 0.5, 0.5], ["F", "4i", 0.2998, 0, 0.2348], ["F", "8j", 0.0387, 0.2863, 0.3394]], "relaxed_in": "r²SCAN", "starting_structure": "a guess, made by putting other elements into another crystal's structure, with its cell estimated from like compounds, by learned potentials and a fit to DFT's volumes"}, "ground_state": {"method": "r²SCAN", "program": "dft", "energy_above_hull_meV_per_atom": 11, "band_gap_eV": 2.83, "band_gap_with_spin_orbit_eV": 2.42, "magnetic_order": "none"}, "notes_on_the_results": {"notes": ["The remaining notes are on the crystal's structure and ground state.", "Started from a learned potential's guess instead, DFT relaxes the crystal into another form, with space group R-3m and 23.65 Å³ per atom, which is 3 meV per atom lower."]}, "run_times": {"this_property": ["HSE06 single point with band energies, 2 runs (10 atoms): 10 s (16 k-points, bands at 1 k-point) and 19 s (48 k-points, bands at 5 k-points) on 16 vCPUs (Intel Xeon).", "HSE06+SOC single point with band energies (10 atoms, 16 k-points, bands at 1 k-point): 3.1 min on 32 vCPUs (Intel Xeon).", "Together these used 1.8 vCPU-hours."]}}